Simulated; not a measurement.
{"material": "amorphous SiO₂/largely crystalline HfO₂ with an oxide layer of 75% Nb and 25% Y", "family": "dipole layers between amorphous silica and largely crystalline hafnia", "design": {"dopant": "Y", "codopant": "Nb", "share": 75}, "added_cations_1e14_per_cm2": {"Nb": 5.44, "Y": 1.81}, "method": "Learned potentials made this structure. NEP89 quenched the two films, and PET-MAD relaxed them, and then, with every mass set to 25 u, melted the middle of the stack at 5000 K, held it at 3200 K for 4.5 ps, cooled it to 1400 K in 9 ps and then to 100 K, and relaxed it. r²SCAN at 500 eV (PAW, Γ point, dipole correction) then relaxed it for up to 12 steps, towards 0.12 eV/Å. Atoms tagged 0 stayed where the potentials put them, and those tagged 2 moved as one body. The undoped stacks' and crystalline oxides' values were calculated beforehand in the DFT code, with the same PAW files. A threshold shift is the vacuum step of a blank, which is the same stack with a layer of HfO₂, less this stack's.", "check_against_measurements": "This method missed its check: for six elements, differences between mean shifts were 0.32 V off, where 0.25 was allowed and predicting no change gives 0.44. That supports a large change's direction, and not its size. The other quantities are unchecked. No measured shift was compared for Nb. Measured with Y alone, in other stacks: −0.14 V for 0.1 nm of its oxide, and −0.22 V for 0.7 nm (Zheng et al., IEEE Transactions on Electron Devices, 2022).", "limits": "There is no silicon channel, gate metal or fixed charge, and the layer was put at the interface by hand. The potentials have no explicit long-range electrostatics. PET-MAD's energies favour large dipoles more than r²SCAN's do, so it probably exaggerates differences between layers. The slab's free faces can set its gap. The melt's height is fixed by an assumed volume for each oxide, which the added thickness mostly repeats.", "note": "This is one small glass. Its step scatters from glass to glass by 0.6 to 1.2 V, depending on the layer, so only the mean of many is a prediction. A state's shares are as the DFT code divides it among the atoms, and another division would give other shares.", "zero_of_the_shifts": "The blank only adds HfO₂ to HfO₂, which should shift nothing, yet its vacuum step lies 0.26 ± 0.05 V from that of the stack with no layer, for an unknown cause. So the zero of these shifts is unsure by about that much, and those from the blank were mostly more negative than the measured ones. This layer's mean shift is negative from the blank and positive from the stack with no layer, so the calculation doesn't show which way it moves a threshold.", "threshold_shift_of_all_cells_V": {"mean": -0.268, "standard_error": 0.062, "cells": 126, "mean_from_the_stack_with_no_layer": 0.007}, "r2SCAN": {"vacuum_step_hafnia_less_silica_eV": -1.653, "slab_gap_eV": 3.148, "highest_filled_state_shares": {"O": 0.95, "Si": 0.0, "Hf": 0.04, "Nb": 0.01, "Y": 0.0}, "lowest_empty_state_shares": {"O": 0.33, "Si": 0.01, "Hf": 0.07, "Nb": 0.59, "Y": 0.0}, "threshold_shift_V": -0.007, "largest_force_left_eV_per_angstrom": 0.186, "dopants": {"Nb": {"effective_coordination_number": 4.55, "oxygen_bond_angstrom": 1.908, "share_of_its_oxygens_on_Si": 0.26, "share_of_its_oxygens_on_Hf": 0.48}, "Y": {"effective_coordination_number": 6.76, "oxygen_bond_angstrom": 2.319, "share_of_its_oxygens_on_Si": 0.08, "share_of_its_oxygens_on_Hf": 0.42}}, "Si_O_Si_bridges": 43, "oxygens_on_one_Si": 10, "O_O_bonds": 0}, "structure_from_the_learned_potentials": {"cell_angstrom": [10.5, 10.5, 29.0], "elements": "O O O O O O Si O O O O Si O Si O O O O O O Si Si O O O Si O O Si Si O O Si O O O Si Si O O O Si O Si O Si O O O O O Si Si Si O O Si Si O Si O Si O Si O O O Si O O O Si O Hf Hf O O Hf O Hf Hf O O Hf O O Hf O O O O O Hf Hf Hf O O O O O O Hf O Hf O O O Hf O Hf O Hf Hf Hf O O Hf O O O O O O Hf O O O O O O O O Hf O O O Hf Hf O O Hf Hf O O O Nb O O O O O O O Nb Nb O O O Nb Y Nb Nb O O Y O O O O O", "tags": "01110010100100101010101110010100001011001011010001100111001001001101110112221122112222222111111122212222122211122111112121111222112112212122211111111111111111111111111111", "positions_angstrom": [[5.513, 0.102, 5.316], [9.878, 0.721, 9.7], [0.261, 5.92, 12.471], [6.448, 7.105, 10.043], [1.048, 9.253, 6.079], [4.401, 6.578, 8.204], [4.321, 3.67, 9.428], [0.268, 1.223, 5.275], [4.29, 2.942, 17.785], [9.171, 1.807, 7.261], [7.974, 6.078, 5.147], [7.002, 3.844, 12.197], [6.774, 4.021, 6.125], [9.333, 6.546, 7.888], [8.232, 7.151, 12.102], [2.059, 8.61, 8.393], [9.337, 9.332, 11.154], [5.366, 3.629, 8.206], [9.05, 6.545, 9.519], [2.837, 3.448, 8.766], [5.185, 7.655, 9.163], [8.251, 4.642, 5.925], [4.439, 4.991, 10.415], [7.538, 4.9, 11.074], [2.488, 1.677, 13.413], [6.03, 10.327, 8.33], [4.247, 4.987, 6.162], [6.272, 0.322, 9.876], [10.263, 1.562, 8.413], [2.409, 8.52, 9.972], [8.074, 7.434, 7.334], [4.642, 2.486, 5.908], [9.298, 1.867, 5.641], [9.106, 3.44, 5.203], [0.359, 0.656, 12.217], [2.879, 0.58, 5.815], [5.74, 1.443, 10.97], [1.551, 5.86, 11.497], [4.71, 0.629, 7.789], [7.489, 8.835, 5.22], [8.376, 6.583, 15.218], [4.408, 0.924, 6.199], [1.894, 7.313, 10.906], [1.152, 2.037, 12.526], [7.22, 0.104, 7.276], [4.389, 5.307, 12.043], [5.75, 8.758, 8.093], [9.016, 5.047, 7.314], [2.831, 7.26, 6.259], [1.67, 2.638, 11.104], [1.563, 9.788, 10.519], [1.318, 0.357, 6.195], [1.547, 7.996, 6.986], [1.501, 3.498, 9.732], [5.463, 4.248, 12.658], [1.217, 5.014, 10.175], [7.268, 7.373, 5.9], [4.265, 6.544, 6.582], [7.895, 3.766, 13.558], [5.257, 3.793, 6.594], [1.049, 0.831, 7.732], [4.927, 8.062, 13.656], [5.643, 7.14, 5.94], [7.098, 10.354, 5.664], [4.601, 2.367, 10.326], [4.048, 8.425, 10.073], [0.276, 7.023, 7.268], [0.061, 10.322, 10.866], [4.816, 6.724, 12.724], [0.23, 3.03, 8.892], [8.124, 0.929, 5.003], [7.852, 6.456, 10.67], [1.982, 9.744, 20.256], [0.428, 1.84, 23.567], [0.429, 7.095, 23.565], [5.681, 2.993, 23.988], [7.295, 0.408, 18.601], [8.212, 9.174, 12.761], [9.182, 8.245, 23.99], [9.18, 9.68, 22.461], [0.591, 1.051, 19.94], [7.153, 8.481, 17.494], [2.174, 8.243, 23.991], [7.428, 7.096, 23.57], [7.428, 0.591, 21.98], [3.928, 0.591, 21.978], [2.179, 4.429, 22.468], [5.679, 8.244, 23.997], [9.179, 5.802, 23.938], [5.233, 1.763, 19.997], [9.147, 9.856, 20.388], [6.301, 7.041, 19.708], [7.463, 9.036, 19.495], [0.791, 8.408, 18.994], [7.491, 1.772, 19.994], [3.757, 9.127, 13.147], [7.432, 3.317, 22.173], [3.929, 5.842, 21.983], [0.432, 5.834, 21.985], [8.041, 5.663, 17.724], [0.43, 3.308, 22.176], [3.928, 7.093, 23.569], [5.676, 0.553, 23.935], [2.178, 9.678, 22.46], [4.011, 8.357, 18.783], [0.429, 8.558, 22.167], [2.182, 5.8, 23.939], [5.68, 4.433, 22.464], [9.195, 7.828, 18.976], [3.917, 3.326, 19.698], [9.789, 8.73, 16.421], [5.678, 9.681, 22.466], [9.182, 4.431, 22.467], [7.366, 5.225, 19.586], [2.53, 1.726, 19.752], [9.456, 2.103, 20.048], [3.99, 0.069, 19.726], [5.707, 9.651, 20.407], [2.177, 2.99, 23.996], [5.442, 3.414, 15.645], [3.929, 3.316, 22.179], [0.294, 6.37, 17.834], [8.318, 0.616, 13.534], [4.267, 6.715, 19.854], [10.369, 1.149, 15.414], [9.178, 0.55, 23.934], [3.93, 8.564, 22.18], [0.428, 0.584, 21.982], [9.843, 4.226, 15.676], [4.574, 7.955, 15.253], [7.428, 5.843, 21.986], [0.463, 0.031, 18.221], [3.755, 8.992, 16.757], [9.179, 2.992, 23.993], [5.677, 5.802, 23.938], [5.495, 4.599, 20.396], [7.429, 1.847, 23.563], [0.627, 5.29, 19.682], [7.428, 8.565, 22.179], [2.177, 0.548, 23.932], [3.928, 1.843, 23.564], [0.715, 10.101, 16.269], [2.223, 4.327, 20.425], [0.044, 2.897, 13.319], [7.872, 2.318, 15.847], [9.07, 2.059, 14.399], [2.561, 4.742, 15.897], [2.788, 5.206, 12.351], [9.828, 8.558, 13.786], [9.222, 4.886, 20.309], [0.689, 6.555, 15.163], [6.973, 2.385, 11.456], [4.356, 0.154, 17.749], [3.874, 0.403, 13.753], [0.761, 4.945, 16.559], [0.874, 3.938, 18.149], [5.034, 0.583, 15.132], [1.822, 6.979, 19.889], [4.321, 4.549, 16.649], [7.424, 4.555, 15.743], [9.884, 6.732, 13.948], [8.585, 7.446, 17.096], [7.165, 3.335, 18.818], [2.569, 10.134, 15.456], [5.934, 1.592, 16.93], [5.626, 5.784, 16.531], [5.05, 0.805, 12.29], [6.374, 8.739, 13.404], [3.853, 5.307, 18.547], [1.856, 8.555, 17.317]]}, "structure_after_r2SCAN": {"cell_angstrom": [10.5, 10.5, 29.0], "elements": "O O O O O O Si O O O O Si O Si O O O O O O Si Si O O O Si O O Si Si O O Si O O O Si Si O O O Si O Si O Si O O O O O Si Si Si O O Si Si O Si O Si O Si O O O Si O O O Si O Hf Hf O O Hf O Hf Hf O O Hf O O Hf O O O O O Hf Hf Hf O O O O O O Hf O Hf O O O Hf O Hf O Hf Hf Hf O O Hf O O O O O O Hf O O O O O O O O Hf O O O Hf Hf O O Hf Hf O O O Nb O O O O O O O Nb Nb O O O Nb Y Nb Nb O O Y O O O O O", "tags": "01110010100100101010101110010100001011001011010001100111001001001101110112221122112222222111111122212222122211122111112121111222112112212122211111111111111111111111111111", "positions_angstrom": [[5.513, 0.102, 5.316], [9.897, 0.702, 9.701], [0.233, 5.909, 12.294], [6.484, 7.12, 9.999], [1.048, 9.253, 6.079], [4.401, 6.578, 8.204], [4.314, 3.572, 9.401], [0.268, 1.223, 5.275], [3.938, 2.478, 17.371], [9.171, 1.807, 7.261], [7.974, 6.078, 5.147], [7.0, 3.78, 11.995], [6.774, 4.021, 6.125], [9.333, 6.546, 7.888], [8.299, 7.081, 12.046], [2.059, 8.61, 8.393], [9.527, 9.204, 11.117], [5.366, 3.629, 8.206], [9.086, 6.547, 9.506], [2.837, 3.448, 8.766], [5.202, 7.654, 9.143], [8.251, 4.642, 5.925], [4.48, 4.882, 10.362], [7.523, 4.886, 10.937], [2.535, 1.654, 13.348], [6.03, 10.327, 8.33], [4.247, 4.987, 6.162], [6.273, 0.233, 9.883], [10.263, 1.562, 8.413], [2.46, 8.549, 9.957], [8.074, 7.434, 7.334], [4.642, 2.486, 5.908], [9.298, 1.867, 5.641], [9.106, 3.44, 5.203], [0.406, 0.638, 12.193], [2.879, 0.58, 5.815], [5.696, 1.373, 10.915], [1.584, 5.883, 11.414], [4.71, 0.629, 7.789], [7.489, 8.835, 5.22], [8.183, 6.228, 14.872], [4.408, 0.924, 6.199], [1.916, 7.362, 10.898], [1.184, 2.032, 12.511], [7.22, 0.104, 7.276], [4.414, 5.235, 11.948], [5.75, 8.758, 8.093], [9.016, 5.047, 7.314], [2.831, 7.26, 6.259], [1.647, 2.693, 11.097], [1.682, 9.862, 10.494], [1.318, 0.357, 6.195], [1.547, 7.996, 6.986], [1.498, 3.517, 9.706], [5.505, 4.2, 12.612], [1.285, 5.064, 10.069], [7.268, 7.373, 5.9], [4.265, 6.544, 6.582], [7.932, 3.617, 13.294], [5.257, 3.793, 6.594], [1.049, 0.831, 7.732], [4.979, 7.997, 13.343], [5.643, 7.14, 5.94], [7.098, 10.354, 5.664], [4.514, 2.228, 10.252], [4.086, 8.432, 10.052], [0.276, 7.023, 7.268], [0.151, 10.312, 10.831], [4.953, 6.674, 12.407], [0.218, 3.034, 8.89], [8.124, 0.929, 5.003], [7.862, 6.437, 10.596], [1.686, 9.215, 19.809], [0.146, 1.294, 23.123], [0.147, 6.549, 23.121], [5.399, 2.448, 23.545], [7.036, -0.116, 18.234], [8.261, 9.216, 12.632], [8.9, 7.699, 23.546], [8.897, 9.134, 22.017], [0.358, 0.486, 19.469], [6.866, 7.952, 17.137], [1.892, 7.697, 23.547], [7.146, 6.551, 23.126], [7.146, 0.045, 21.537], [3.646, 0.045, 21.535], [1.897, 3.883, 22.024], [5.397, 7.698, 23.554], [8.897, 5.257, 23.495], [4.948, 1.25, 19.537], [8.891, 9.29, 19.921], [5.947, 6.508, 19.32], [7.15, 8.478, 19.126], [0.457, 7.911, 18.375], [7.275, 1.235, 19.618], [3.785, 9.007, 12.799], [7.15, 2.771, 21.73], [3.647, 5.296, 21.539], [0.15, 5.288, 21.542], [7.581, 5.112, 17.28], [0.148, 2.762, 21.732], [3.646, 6.547, 23.126], [5.394, 0.007, 23.491], [1.896, 9.132, 22.016], [3.744, 7.908, 18.347], [0.146, 8.012, 21.723], [1.899, 5.255, 23.496], [5.398, 3.888, 22.02], [8.754, 7.077, 18.749], [3.626, 2.811, 19.275], [9.639, 8.171, 16.515], [5.396, 9.136, 22.022], [8.9, 3.886, 22.024], [7.058, 4.71, 19.198], [2.252, 1.223, 19.372], [9.219, 1.542, 19.607], [3.688, -0.446, 19.324], [5.409, 9.13, 19.989], [1.895, 2.444, 23.553], [5.157, 2.924, 15.306], [3.647, 2.77, 21.735], [-0.074, 5.85, 17.461], [8.272, 0.628, 13.131], [3.901, 6.248, 19.402], [10.165, 0.747, 15.195], [8.896, 0.004, 23.49], [3.648, 8.019, 21.737], [0.146, 0.038, 21.538], [9.469, 3.732, 15.484], [4.568, 7.746, 14.886], [7.146, 5.297, 21.542], [0.328, -0.467, 17.714], [3.564, 8.636, 16.346], [8.897, 2.446, 23.55], [5.395, 5.256, 23.494], [5.212, 4.045, 19.963], [7.147, 1.301, 23.119], [0.33, 4.82, 19.301], [7.146, 8.019, 21.735], [1.895, 0.002, 23.488], [3.646, 1.297, 23.12], [0.457, 9.525, 15.708], [1.964, 3.873, 19.995], [0.104, 2.855, 13.362], [7.619, 1.993, 15.508], [9.03, 1.918, 14.278], [2.214, 4.194, 15.414], [2.815, 5.226, 12.291], [9.753, 8.543, 13.907], [8.924, 4.307, 19.884], [0.402, 6.14, 14.926], [6.924, 2.383, 11.196], [4.078, -0.251, 17.387], [3.787, 0.22, 13.584], [0.478, 4.453, 16.182], [0.675, 3.486, 17.765], [4.904, 0.129, 14.976], [1.526, 6.509, 19.372], [3.955, 4.074, 16.201], [7.0, 4.197, 15.269], [9.693, 6.626, 13.7], [8.284, 6.87, 16.836], [6.89, 2.783, 18.439], [2.353, 9.768, 15.022], [5.724, 1.231, 16.761], [5.164, 5.378, 15.923], [5.085, 0.781, 12.272], [6.419, 8.708, 13.152], [3.583, 4.852, 18.072], [1.67, 8.034, 16.772]]}, "run_times": ["melt and quench of 2 cells with the learned potential PET-MAD, 64 runs (170 atoms): 3,307 to 7,091 s each on 4 vCPUs (AMD EPYC, Intel Xeon).", "r²SCAN relaxation, 127 runs (170 atoms): 112 to 1,051 s each on 16 vCPUs (AMD EPYC, Intel Xeon).", "HSE06 single point, 4 runs (170 atoms): 429 to 949 s each on 16 vCPUs (AMD EPYC, Intel Xeon)."]}